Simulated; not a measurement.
{"formula": "Ni3S2", "space_group": "R32", "property": "relaxed structure and ground state", "method": {"name": "r²SCAN", "program": "ABINIT 10.8.3", "in_general": "The crystal is relaxed with density functional theory in ABINIT, a plane-wave PAW code, using r²SCAN, a meta-GGA functional, with spin. DFT starts from a learned potential's guess (PET-MAD or PET-OMat) where that lies near the starting structure, and from the starting structure too where the guess goes far. A few collinear magnetic orders are tried wherever a moment survives, and the relaxation keeps the starting symmetry unless such an order lowers it. All this is at 0 K, for perfectly ordered crystals, without zero-point energy, spin–orbit coupling, a Hubbard U or long-range dispersion forces. ABINIT's PAW files are the JTH set, which was made with PBE."}, "values": {"volume_Å3_per_atom": 13.2, "density_g_per_cm3": 6.05, "formation_energy_eV_per_atom": -0.431, "band_gap_eV": 0.0, "magnetic_order": "none"}, "structure": {"cell": {"a": 5.69, "c": 7.059}, "sites": [["Ni", "9d", 0.7451, 0, 0], ["S", "6c", 0, 0, 0.2459]], "relaxed_in": "r²SCAN", "starting_structure": "a measured one from the Crystallography Open Database", "before_relaxation": {"space_group": "R32", "cell": {"a": 5.746, "c": 7.135}, "sites": [["Ni", "9d", 0.747, 0, 0], ["S", "6c", 0, 0, 0.245]]}}, "measured": ["Measured at an unlisted temperature: a = 5.746 Å and c = 7.135 Å (Fleet, American Mineralogist 62, 341, 1977; COD 9000564). The relaxed volume is 3.0% smaller. In the measured cell, the relaxed fractional coordinates put every atom within 0.02 Å of its measured place."], "notes_on_the_results": {"notes": ["Relaxed Ni₃S₂: space group R32, 5 atoms in the primitive cell, 13.20 Å³ per atom, 6.05 g/cm³", "Neighbours: Ni has 4 S (2 at 2.24 and 2 at 2.26 Å) and 4 Ni (2 at 2.48 and 2 at 2.51 Å) [NiS₄ tetrahedron, angles 100 to 128°]. S has 6 Ni (3 at 2.24 and 3 at 2.26 Å).", "Formation energy: −0.431 eV per atom, from ferromagnetic fcc Ni (space group Fm-3m) and orthorhombic S₈ (space group Fddd).", "Magnetism: no moments. No lower state came from starting with parallel spins.", "Band gap (r²SCAN): none, so it is a metal. The density of states at the Fermi level, averaged over about 0.1 eV, is 0.41 per eV per atom."]}, "run_times": {"this_calculation": ["The learned potential PET-OMat, first guess at the structure, which DFT may not use (5 atoms): 16 s on 4 vCPUs (Intel Xeon).", "ABINIT, r²SCAN single point, 5 runs (5 atoms): from 83 s (108 k-points, spin-polarised, light settings) to 3.4 min (500 k-points, spin-polarised, light settings) on 16 vCPUs (AMD EPYC), summing to 11 min.", "The learned potential PET-OMat, finite-difference Hessian to precondition DFT's relaxation, 2 runs (5 atoms): 8 to 9 s each on 4 vCPUs.", "ABINIT, r²SCAN relaxation, 2 runs (5 atoms, 2 steps): 2.4 min (500 k-points) and 3.7 min (686 k-points) on 16 vCPUs (AMD EPYC).", "ABINIT, r²SCAN single point with band energies (5 atoms, 686 k-points, bands at 182 k-points): 4.5 min on 16 vCPUs (Intel Xeon).", "Together these used 5.7 vCPU-hours."]}}